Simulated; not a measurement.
{"formula": "H", "space_group": "Pa-3", "property": "electric field gradients and quadrupole couplings", "method": {"name": "r²SCAN+rVV10", "program": "dft", "known_error": "In our tests on 74 crystals, 83 quadrupole couplings of various elements lay typically 10% from the measured ones, and within 25% four times in five, though small ones can be far off."}, "notes": ["The gradients are for atoms at rest. Vzz is the tensor's principal value of largest size. A coupling is the size of eQVzz/h, for the isotope's tabulated quadrupole moment Q (Stone, IAEA, INDC(NDS)-0833, 2021).", "Our tests had no ²H.", "The remaining notes are on the crystal's structure and ground state.", "In a crystal of molecules, the gap in r²SCAN+rVV10 was typically 35 to 45% narrower than by G₀W₀ in our tests."], "structure": {"cell": {"a": 4.563}, "sites": [["H", "8c", 0.047, 0.047, 0.047]], "relaxed_in": "r²SCAN+rVV10", "starting_structure": "a calculated one from the Materials Cloud three-dimensional crystals database, as copied in the data set Massive Atomic Diversity"}, "values": {"sites": {"H": {"Vzz_1e21_V_per_m2": 3.26, "asymmetry": 0.0, "Vzz_axis": "along ⟨111⟩ (towards a neighbouring H)", "isotope": "2H", "quadrupole_coupling_size_MHz": 0.225, "highest_NQR_line_MHz": 0.169}}}, "ground_state": {"method": "r²SCAN+rVV10", "program": "dft", "energy_above_hull_meV_per_atom": 0, "magnetic_order": "none"}, "notes_on_the_results": {"notes": ["Among the atoms of H, Vzz lies along 4 different directions."]}, "run_times": {"this_property": ["r²SCAN+rVV10 single point with electric field gradients (8 atoms, 432 k-points): 3 s on 4 vCPUs (AMD EPYC)."]}}